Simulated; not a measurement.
{"formula": "Zr2ON2", "space_group": "P1", "property": "large polarons", "method": {"name": "r²SCAN, by Fröhlich's model and Feynman's solution of it, from the band masses, the Born charges and the vibrations at Γ", "program": "dft", "known_error": "In our tests on six simple semiconductors and halides, the electrons' coupling lay within 20% of the value that follows from measurements in five (listed by Devreese, arXiv:cond-mat/0004497) and was half of it in CuCl (whose measured phonon we took from memory), and holes, edges of d or f bands and compounds of Pb, Bi or Po weren't tested."}, "notes": ["Masses are in electron masses, at the polar phonons' energy from each band edge, and α is the Fröhlich coupling. The model leaves out short-range forces, which can trap a carrier whatever its α.", "Here k is in the reciprocal vectors of the cell that is given.", "The remaining notes are on the crystal's structure and ground state.", "The gap in r²SCAN is typically 20 to 30% too narrow, by our tests."], "values": {"electron_frohlich_coupling": 1.19, "electron_polaron_binding_meV": 97, "electron_polaron_mass_m_e": 0.9, "hole_frohlich_coupling": 1.81, "hole_polaron_binding_meV": 148, "hole_polaron_mass_m_e": 2.7, "mean_longitudinal_polar_phonon_meV": 80}, "structure": {"cell": {"a": 8.772, "b": 8.777, "c": 8.796, "alpha": 109.43, "beta": 109.42, "gamma": 109.43}, "sites": [["Zr", "1a", 0, 0, 0], ["Zr", "1a", 0.0034, 0.5009, 0.4927], ["Zr", "1a", 0.0417, 0.7843, 0.3204], ["Zr", "1a", 0.2204, 0.7494, 0.0427], ["Zr", "1a", 0.2468, 0.0384, 0.7793], ["Zr", "1a", 0.255, 0.5306, 0.274], ["Zr", "1a", 0.2833, 0.3145, 0.5337], ["Zr", "1a", 0.4686, 0.2919, 0.2493], ["Zr", "1a", 0.5011, 0.0689, 0.5691], ["Zr", "1a", 0.5083, 0.5642, 0.0707], ["Zr", "1a", 0.5472, 0.7828, 0.8189], ["Zr", "1a", 0.7258, 0.2554, 0.0321], ["Zr", "1a", 0.7561, 0.5425, 0.7958], ["Zr", "1a", 0.7682, 0.0334, 0.2855], ["Zr", "1a", 0.7939, 0.8163, 0.5347], ["Zr", "1a", 0.9738, 0.2852, 0.7532], ["O", "1a", 0.2691, 0.9977, 0.0209], ["O", "1a", 0.2881, 0.5862, 0.5601], ["O", "1a", 0.4779, 0.9811, 0.7651], ["O", "1a", 0.4828, 0.814, 0.0487], ["O", "1a", 0.5336, 0.2929, 0.51], ["O", "1a", 0.7093, 0.0237, 0.5082], ["O", "1a", 0.7205, 0.2746, 0.3046], ["O", "1a", 0.9924, 0.5461, 0.7497], ["N", "1a", 0.0186, 0.7618, 0.5628], ["N", "1a", 0.0258, 0.2645, 0.5219], ["N", "1a", 0.0286, 0.0806, 0.7959], ["N", "1a", 0.2144, 0.2612, 0.255], ["N", "1a", 0.222, 0.4937, 0.0114], ["N", "1a", 0.2513, 0.0718, 0.5507], ["N", "1a", 0.3071, 0.8094, 0.3191], ["N", "1a", 0.4964, 0.303, 0.0142], ["N", "1a", 0.5145, 0.5245, 0.8152], ["N", "1a", 0.528, 0.5654, 0.3303], ["N", "1a", 0.7394, 0.7598, 0.7379], ["N", "1a", 0.7636, 0.3014, 0.8239], ["N", "1a", 0.7889, 0.7995, 0.2727], ["N", "1a", 0.7944, 0.0447, 0.0563], ["N", "1a", 0.9824, 0.4986, 0.2432], ["N", "1a", 0.984, 0.7709, 0.0531]], "relaxed_in": "r²SCAN", "starting_structure": "a calculated one from the Materials Project"}, "ground_state": {"method": "r²SCAN", "program": "dft", "energy_above_hull_meV_per_atom": 0, "magnetic_order": "none"}, "notes_on_the_results": {"notes": ["ε∞ is 7.04 and ε₀ is 28.4, and 1/ε∞ − 1/ε₀, as a mean over directions, is 0.107. The longitudinal polar modes that screen most lie between 65 and 94 meV.", "Electrons, at Γ: the conductivity mass is 0.73, and α uses ⟨√m⟩² = 0.71. Summed over the polar modes, α is 1.19, and with a mean phonon of 80 meV the length √(ħ/2mω) is 8.1 Å. The polaron is bound by 96.7 meV, and its mass is 0.90.", "Holes, at a point near k = (0.38, −0.38, 0.31): the conductivity mass is 1.9, and α uses ⟨√m⟩² = 1.7. Summed over the polar modes, α is 1.81, and with a mean phonon of 80 meV the length √(ħ/2mω) is 5.4 Å. That is only a few atomic spacings, so the model's values are rough. The polaron is bound by 148 meV, and its mass is 2.7. With the band's anisotropy, the coupling adds to the polaron's mass, to first order, as α = 2.08 would in a round band. By direction and band, the masses run from about 0.89 to 4.6 or more, so one mass stands for them only roughly.", "Each band within 0.12 eV of an edge is calculated out to 0.4 Å⁻¹ from it, and interpolated smoothly between the calculated directions. The conductivity mass is from the carriers' mean squared speed in those bands, by Boltzmann's weights. Their kT is set to two fifths of the phonons' energy, so that a parabolic band's current would be carried at that energy.", "For the coupling and the range of masses, a band is taken as a parabola in each direction, which understates α and the polaron's mass where it flattens further out. Where it doesn't reach the phonons' energy, the parabola is fitted where it comes nearest to that, and is rough. In the coupling, a split-off band counts by its Boltzmann factor at 300 K, or is left out if it's over 0.04 eV away and flat in some direction. A polaron's mass is the conductivity mass times the factor that Feynman's whole solution gives for the ellipsoid that best fits its band."]}, "run_times": {"this_property": ["r²SCAN DFPT Γ-point phonons, permittivity and Born charges with their ground state (40 atoms, 3×3×3 k-mesh, further k-points of its own for the field's response): 11 min on 16 vCPUs (Intel Xeon).", "r²SCAN single point with band energies, 2 runs (40 atoms, 3×3×3 k-mesh): 2.2 min (bands at 189 k-points) and 3.4 min (bands at 392 k-points) on 16 vCPUs (Intel Xeon).", "Together these used 4.4 vCPU-hours."]}}